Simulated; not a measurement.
{"formula": "ZrTi5Co4", "space_group": "P4/mmm", "property": "orbital make-up of the electronic states", "method": {"name": "r²SCAN, with Löwdin's projections of the states", "program": "our DFT code", "known_error": "In our tests on 61 crystals, our DFT code and VASP agreed within 0.05 eV on a centre and 1 point on a share nine times in ten, but another choice of orbitals often changes a share by 10 to 60% of itself, and typically moves a centre by 0.1 eV, or by 0.3 for an early metal's d and 0.7 for a metal's p."}, "notes": ["Our DFT code projects the states on free atoms' orbitals, made orthogonal by Löwdin's method, and our own script averages over energy, so counts and shares are approximate.", "A shell's centre is the mean energy of the middle 80% of its filled states, over all its element's atoms, and its marks are the means around their 10% and 90% points. Its count includes its share of the bonds, so a formally empty shell has one too.", "Energies are from the Fermi level, and states are counted down to −12 eV, or −17 for Zr 4d and Ti 3d. A shell may have gaps between its marks, so its centre is a mean and needn't be a level. Weight in a distant band can pull a mark far out, and the centre too.", "Densities of states are of both spins, and are converged to about 5%, except beside narrow peaks and in dips. Those at the Fermi level are averaged over about 0.1 eV, so beside a steep edge they take in its tail.", "The rest of the states lies in shells that aren't named, such as most elements' outer s, or in no orbital, as between the atoms. Most metals' empty p shells aren't projected on, so their neighbours' counts and shares take in part of that weight.", "The remaining notes are on the crystal's structure and ground state.", "r²SCAN puts the magnetic metals Cr, Fe and Co too low in energy beside many of their compounds, so one that has been made can seem unstable, most of all where that element is among its competing phases.", "r²SCAN can give a metal moments that are too large, or that the real one lacks, and can choose the wrong order."], "caution": "The crystal's structure or ground state is in some doubt; see the notes after the results.", "values": {"filled_shells": {"Zr 4d": {"electrons_per_atom": 3.4, "centre_eV": -1.37, "lower_mark_eV": -2.9, "upper_mark_eV": -0.3}, "Ti 3d": {"electrons_per_atom": 2.9, "centre_eV": -2.05, "lower_mark_eV": -4.0, "upper_mark_eV": -0.4}, "Co 3d": {"electrons_per_atom": 7.8, "centre_eV": -2.62, "lower_mark_eV": -4.0, "upper_mark_eV": -1.4}}, "states_at_the_fermi_level_per_eV_per_atom": 0.69, "mean_states_per_eV_per_atom_in_ranges_from_the_fermi_level": {"−1.5 to 0 eV": 0.85, "−0.3 to 0 eV": 0.75, "0 to 0.3 eV": 0.71, "0 to 1.5 eV": 1.35}, "shares_at_the_fermi_level_percent": {"Ti 3d": 60, "Co 3d": 13, "Zr 4d": 10, "the rest": 17}, "states_at_the_fermi_level_per_eV_per_atom_of_its_element": {"Zr 4d": 0.69, "Ti 3d": 0.83, "Co 3d": 0.22}}, "structure": {"cell": {"a": 3.006, "c": 16.189}, "sites": [["Zr", "1a", 0, 0, 0], ["Ti", "1d", 0.5, 0.5, 0.5], ["Ti", "2h", 0.5, 0.5, 0.1326], ["Ti", "2h", 0.5, 0.5, 0.3162], ["Co", "2g", 0, 0, 0.2249], ["Co", "2g", 0, 0, 0.4081]], "relaxed_in": "r²SCAN", "starting_structure": "a calculated one from the Alexandria database"}, "ground_state": {"method": "r²SCAN", "program": "our DFT code", "energy_above_hull_meV_per_atom": 28, "magnetic_order": "ferromagnetic", "kind_of_order_is_decided_in_this_method": false}, "notes_on_the_results": {"notes": ["Within 1.5 eV of the Fermi level the density of states, per eV and atom and averaged over about 0.1 eV, is highest (2.43) at +1.20 eV. Within 1.5 eV of the Fermi level it is lowest (0.60) at −0.95 eV.", "The remaining notes are on the crystal's structure and ground state.", "The magnetic order is undecided, since the lowest states are too close to rank with confidence."]}, "run_times": {"this_property": ["Our DFT code, r²SCAN single point with density of states (10 atoms, 432 k-points, 1,936-point k-mesh for the density of states, spin-polarised): 48 s on 16 vCPUs (AMD EPYC)."]}}